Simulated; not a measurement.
{"formula": "Y2PTe", "space_group": "P6_3/mmc", "property": "relaxed structure and formation energy", "method": {"name": "r²SCAN+rVV10", "program": "dft"}, "notes": ["A learned potential took the relaxation's first steps, and DFT finished it. No distortion of lower symmetry was looked for, except any that an order of spins or orbitals brings, so the crystal may be unstable against one.", "The values with spin–orbit coupling rest on a further run, with no atom moved. All the others leave it out.", "The hull is built from a list of measured and predicted phases of these elements, in the same method. Most of those were relaxed by a learned potential and then loosely by DFT, which in a few left the potential's cell as it was.", "In our tests the cohesive energies of 22 transition metals missed by 0.4 eV per atom on average, and a compound carries its elements' errors in proportion.", "The states at the Fermi level are averaged over about 0.1 eV.", "The formation energy is relative to hcp Y (ferromagnetic in r²SCAN+rVV10, unlike the real metal; the moments lower that metal by about 40 meV per Y atom), black P (measured enthalpies usually start from red P or else from white P, which lies higher) and trigonal Te."], "caution": "Some of these results are doubtful; see the notes after them.", "structure": {"cell": {"a": 4.099, "c": 14.135}, "sites": [["Y", "4f", "1/3", "2/3", 0.6052], ["P", "2a", 0, 0, 0], ["Te", "2c", "1/3", "2/3", 0.25]], "relaxed_in": "r²SCAN+rVV10", "before_relaxation": {"source": "a guess, made by putting other elements into another crystal's structure, and relaxing or resizing it with learned potentials", "space_group": "P6_3/mmc", "cell": {"a": 4.136, "c": 14.225}, "sites": [["Y", "4f", "1/3", "2/3", 0.6037], ["P", "2a", 0, 0, 0], ["Te", "2c", "1/3", "2/3", 0.25]]}}, "values": {"formation_energy_eV_per_atom": -1.838, "energy_above_hull_meV_per_atom": 0, "cohesive_energy_eV_per_atom": 5.52, "band_gap_eV": 0.0, "states_at_fermi_level_per_eV_per_atom": 0.42, "unenhanced_sommerfeld_coefficient_mJ_per_K2_per_mol_of_atoms": 1.0, "density_g_per_cm3": 5.43, "volume_Å3_per_atom": 25.71, "magnetic_order": "none", "formation_energy_with_spin_orbit_eV_per_atom": -1.833, "band_gap_with_spin_orbit_eV": 0.0, "states_at_fermi_level_with_spin_orbit_per_eV_per_atom": 0.42, "dimensions_of_bonding": 3, "is_polar": false, "nearest_neighbours_Å": {"Y–P": 2.8, "Y–Te": 3.13}, "neighbours": {"Y": "3 P at 2.80 Å and 3 Te at 3.13 Å [YP₃Te₃ octahedron, angles 82 to 94°]", "P": "6 Y at 2.80 Å", "Te": "6 Y at 3.13 Å"}, "shortest_distances_of_other_pairs_Å": {"Y–Y": 3.8}, "lowest_mixture_of_other_formulas": [{"formula": "Y3P2Te", "space_group": "P6_3/mmc", "share_of_atoms": 0.667, "formation_energy_eV_per_atom": -1.874, "structure_is_by_analogy": true}, {"formula": "Y6PTe5", "space_group": "C2/m", "share_of_atoms": 0.333, "formation_energy_eV_per_atom": -1.667, "structure_is_by_analogy": true}], "energy_above_that_mixture_meV_per_atom": -32}, "notes_on_the_results": {"notes": ["Through its 3 P and 3 Te, Y shares a face with 1 Y, edges with 9 Y, and corners with 9 Y (Y–P/Te–Y 136 to 180°).", "Learned potentials relaxed some other structures of this formula and put them higher, and DFT didn't calculate them, so one may still be lower. The nearest is in space group R-3m, and is estimated to lie about 20 meV per atom higher.", "The relaxed crystal is itself among the listed phases, one built by analogy with a form of Y₂CTe.", "No lower state came from starting with parallel spins."], "on_the_method": {"known_error": "On compounds with a large volume per atom in our tests, it missed measured formation enthalpies by 0.06 eV per atom and volumes by 1.7% on average. Its competing phases and elements may have used any of our builds. Put on one zero, their energies agreed within 0.13 meV per atom in nine of ten, but about one magnetic run in fifty ended in another state."}}, "run_times": {"relaxation_and_ground_state": ["The learned potential PET-MAD, first guess at the structure, which DFT may not use (8 atoms): 9 s on 4 vCPUs (AMD EPYC).", "r²SCAN+rVV10 single point, 5 runs (8 atoms): from 7 s (243 k-points, light settings) to 14 s (576 k-points) on 4 vCPUs, summing to 52 s.", "r²SCAN+rVV10 relaxation (8 atoms, 243 k-points, 4 steps): 5 s on 16 vCPUs (Intel Xeon).", "r²SCAN+rVV10 single point with band energies (8 atoms, 300 k-points, bands at 108 k-points): 4 s on 16 vCPUs (AMD EPYC).", "r²SCAN+rVV10 single point with density of states (8 atoms, 98 k-points, 784-point k-mesh for the density of states): 10 s on 4 vCPUs (AMD EPYC).", "r²SCAN+rVV10+SOC single point with density of states (8 atoms, 98 k-points, 784-point k-mesh for the density of states): 8 s on 16 vCPUs (AMD EPYC).", "Together these used 9.3 vCPU-minutes."]}}